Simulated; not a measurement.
{"formula": "Cu3(PO4)2", "space_group": "R3", "property": "altermagnetism and spin splitting", "method": {"name": "r²SCAN+U (U = 3 eV on Cu)", "program": "dft", "known_error": "Its classing of a given order agreed with a second analysis for all 137 antiferromagnets in our tests, so it is as sure as the calculated order and structure."}, "notes": ["These values belong to the calculated collinear order, which may well not be the real one, and another order would have others.", "In the calculated order, spins are parallel out to 3.27 Å, and opposed in 2/3 of the Cu–Cu pairs at 3.37 Å. The real crystal's pattern can be another.", "The remaining notes are on the crystal's structure and ground state.", "In our tests on ten oxides and oxychlorides of divalent Cu, the gap in r²SCAN with a U missed measured ones by 0.4 eV on average, and was from 1.0 too narrow to 0.4 too wide.", "r²SCAN+U can choose the wrong magnetic order, or give one to a crystal that really has none."], "caution": "The crystal's structure or ground state is in some doubt; see the notes after the results.", "values": {"is_altermagnet": false, "largest_spin_moment_within_a_sphere_μB": 0.72}, "measured": ["Measured on Cu3(PO4)2 (P-1): ordered moment 0.68 μB (for Cu)."], "structure": {"cell": {"a": 7.563, "c": 9.347}, "sites": [["Cu", "9b", 0.003, 0.7445, 0], ["P", "3a", 0, 0, 0.2554], ["P", "3a", 0, 0, 0.7496], ["O", "3a", 0, 0, 0.4128], ["O", "3a", 0, 0, 0.9264], ["O", "9b", 0.1924, 0.7441, 0.8558], ["O", "9b", 0.2055, 0.762, 0.3743]], "relaxed_in": "r²SCAN+U (U = 3 eV on Cu)", "starting_structure": "a guess, made by putting other elements into another crystal's structure, and relaxing or resizing it with learned potentials"}, "ground_state": {"method": "r²SCAN+U", "program": "dft", "energy_above_hull_meV_per_atom": 90, "magnetic_order": "antiferromagnetic"}, "notes_on_the_results": {"notes": ["It isn't an altermagnet, since a translation takes one spin's atoms to the other's, which makes the two spins' bands the same at every k-point. None of the orders that were searched is one.", "The remaining notes are on the crystal's structure and ground state.", "The crystal lies 90 meV per atom above another structure of this formula, one from the Materials Project in space group P-1."]}}